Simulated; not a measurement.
{"series": "A free film of HfO2 with faces that come from the fluorite cube's {111}, 5 layers of cations thick, at its crystal's own lattice, with 3 × (HCl taken up) on each face of the cell", "what_changes": "the phase and its face", "about": "These values are gathered from the members' own records, and the series may have further members that aren't given here. A pair of members is compared in the methods that have both. The methods disagree on it if two put it in opposite orders, each by more than any stated margin, and it's otherwise too close to tell if one is within that margin. Signs are counted likewise. A percentage is null where the mean size is within the margin. Agreement between methods doesn't show that they're right.", "quantities": [{"quantity": "the mean surface energy of its two faces, against free HCl at 0 K, in J/m²", "methods_and_checks": ["Single points, in VASP unless another code is named, on r²SCAN+rVV10 structures that the learned potential PET-MAD searched, at 0 K with static nuclei. One-shot HSE06 is HSE06's energy and levels on r²SCAN+rVV10's orbitals, without self-consistency. It hasn't been checked against measurements. A search with twice the effort, from another seed, found a lower form, by over 0.02 J/m², in 3 of 34 films with an ending or moved ions that keep their phase. The largest gain was 0.09 J/m², or 8% of their mean surface energy. The records give the forms so found, but a film with no such start may have missed as much."], "members": [{"member": "monoclinic (P2₁/c), (-111)", "r²SCAN+rVV10": -0.186, "r²SCAN": -0.201, "PBEsol": -0.281, "LDA": -0.507, "one-shot HSE06": -0.176}, {"member": "monoclinic (P2₁/c), (111)", "r²SCAN+rVV10": 0.107, "r²SCAN": 0.065, "PBEsol": 0.019, "LDA": -0.149, "one-shot HSE06": 0.08}, {"member": "polar orthorhombic (Pca2₁), (111)", "note": "Its faces have over 11 μC/cm² of uncancelled charge."}, {"member": "tetragonal (P4₂/nmc), (101)", "note": "A film that we count as having left this phase is 0.14 J/m² lower in r²SCAN+rVV10. Any faces with which it leaves its phase are passed over, so its faces needn't be those that it has at other thicknesses. The bare film that its change counts from is only metastable, 0.09 J/m² over one that has left the phase, in r²SCAN+rVV10.", "r²SCAN+rVV10": -0.045, "r²SCAN": -0.1, "PBEsol": -0.141, "LDA": -0.289, "one-shot HSE06": -0.086}], "agreement": {"margin": 0.02, "all methods": {"on_each_member's_sign": {"agree": 2, "disagree": 1}, "on_each_pair's_order": {"agree": 3, "disagree": 0}}, "r²SCAN against r²SCAN+rVV10": {"on_each_member's_sign": {"agree": 3, "disagree": 0}, "on_each_pair's_order": {"agree": 3, "disagree": 0}, "mean_difference": -0.0373, "mean_absolute_difference_as_percent_of_the_mean_size": 33.1, "mean_absolute_difference_in_changes_between_members_as_percent_of_their_mean_size": 13.7}, "PBEsol against r²SCAN+rVV10": {"on_each_member's_sign": {"agree": 2, "disagree": 0, "too_close_to_tell": 1}, "on_each_pair's_order": {"agree": 3, "disagree": 0}, "mean_difference": -0.093, "mean_absolute_difference_as_percent_of_the_mean_size": 82.5, "mean_absolute_difference_in_changes_between_members_as_percent_of_their_mean_size": 2.7}, "LDA against r²SCAN+rVV10": {"on_each_member's_sign": {"agree": 2, "disagree": 1}, "on_each_pair's_order": {"agree": 3, "disagree": 0}, "mean_difference": -0.274, "mean_absolute_difference_as_percent_of_the_mean_size": 242.9, "mean_absolute_difference_in_changes_between_members_as_percent_of_their_mean_size": 26.3}, "one-shot HSE06 against r²SCAN+rVV10": {"on_each_member's_sign": {"agree": 3, "disagree": 0}, "on_each_pair's_order": {"agree": 3, "disagree": 0}, "mean_difference": -0.0193, "mean_absolute_difference_as_percent_of_the_mean_size": 23.1, "mean_absolute_difference_in_changes_between_members_as_percent_of_their_mean_size": 17.4}}}, {"quantity": "the film's energy over the compound's usual crystal, against free HCl at 0 K, in meV per cation", "methods_and_checks": ["Single points, in VASP unless another code is named, on r²SCAN+rVV10 structures that the learned potential PET-MAD searched, at 0 K with static nuclei. One-shot HSE06 is HSE06's energy and levels on r²SCAN+rVV10's orbitals, without self-consistency. It hasn't been checked against measurements. A search with twice the effort, from another seed, found a lower form, by over 0.02 J/m², in 3 of 34 films with an ending or moved ions that keep their phase. The largest gain was 0.09 J/m², or 8% of their mean surface energy. The records give the forms so found, but a film with no such start may have missed as much."], "members": [{"member": "monoclinic (P2₁/c), (-111)", "r²SCAN+rVV10": -50.6, "r²SCAN": -54.6, "PBEsol": -76.5, "LDA": -137.8, "one-shot HSE06": -47.8}, {"member": "monoclinic (P2₁/c), (111)", "r²SCAN+rVV10": 32.3, "r²SCAN": 19.6, "PBEsol": 5.8, "LDA": -45.2, "one-shot HSE06": 24.4}, {"member": "polar orthorhombic (Pca2₁), (111)", "note": "Its faces have over 11 μC/cm² of uncancelled charge.", "r²SCAN+rVV10": 64.5, "r²SCAN": 71.5, "PBEsol": 56.5, "LDA": -5.3, "one-shot HSE06": 88.3}, {"member": "tetragonal (P4₂/nmc), (101)", "note": "A film that we count as having left this phase is 0.14 J/m² lower in r²SCAN+rVV10. Any faces with which it leaves its phase are passed over, so its faces needn't be those that it has at other thicknesses. The bare film that its change counts from is only metastable, 0.09 J/m² over one that has left the phase, in r²SCAN+rVV10.", "r²SCAN+rVV10": 115.3, "r²SCAN": 119.5, "PBEsol": 95.4, "LDA": 34.0, "one-shot HSE06": 131.4}], "agreement": {"margin": 3.0, "all methods": {"on_each_member's_sign": {"agree": 2, "disagree": 2}, "on_each_pair's_order": {"agree": 6, "disagree": 0}}, "r²SCAN against r²SCAN+rVV10": {"on_each_member's_sign": {"agree": 4, "disagree": 0}, "on_each_pair's_order": {"agree": 6, "disagree": 0}, "mean_difference": -1.37, "mean_absolute_difference_as_percent_of_the_mean_size": 10.6, "mean_absolute_difference_in_changes_between_members_as_percent_of_their_mean_size": 12.7}, "PBEsol against r²SCAN+rVV10": {"on_each_member's_sign": {"agree": 4, "disagree": 0}, "on_each_pair's_order": {"agree": 6, "disagree": 0}, "mean_difference": -20.1, "mean_absolute_difference_as_percent_of_the_mean_size": 30.6, "mean_absolute_difference_in_changes_between_members_as_percent_of_their_mean_size": 11.6}, "LDA against r²SCAN+rVV10": {"on_each_member's_sign": {"agree": 2, "disagree": 2}, "on_each_pair's_order": {"agree": 6, "disagree": 0}, "mean_difference": -79.0, "mean_absolute_difference_as_percent_of_the_mean_size": 120.2, "mean_absolute_difference_in_changes_between_members_as_percent_of_their_mean_size": 10.6}, "one-shot HSE06 against r²SCAN+rVV10": {"on_each_member's_sign": {"agree": 4, "disagree": 0}, "on_each_pair's_order": {"agree": 6, "disagree": 0}, "mean_difference": 8.7, "mean_absolute_difference_as_percent_of_the_mean_size": 19.3, "mean_absolute_difference_in_changes_between_members_as_percent_of_their_mean_size": 20.5}}}, {"quantity": "the film's gap, in eV", "methods_and_checks": ["Single points, in VASP unless another code is named, on r²SCAN+rVV10 structures that the learned potential PET-MAD searched, at 0 K with static nuclei. One-shot HSE06 is HSE06's energy and levels on r²SCAN+rVV10's orbitals, without self-consistency. The crystals' ionisation energies in HSE06, one-shot or self-consistent, against 9 from photoemission on oxides and GaN: 7% off on average (our mark is 10%), and 3 are too large in size; the changes between them are 71% off (mark 50%), and 24 of 27 go the right way. This missed our marks. A search with twice the effort, from another seed, found a lower form, by over 0.02 J/m², in 3 of 34 films with an ending or moved ions that keep their phase. The largest gain was 0.09 J/m², or 8% of their mean surface energy. The records give the forms so found, but a film with no such start may have missed as much. With hydrogen on the faces, the levels depend on which of several nearly tied arrangements is lowest. In 33 of our first 94 watered films with several forms, those within 0.1 eV of each other differed by over 0.5 eV in the vacuum's step, and by up to 1.9 eV, or 30% of an ionisation energy. One-shot gaps are wider than self-consistent ones by 10% in TiO2, 32% in CeO2, and within 5% of them in our other compounds that had both."], "members": [{"member": "monoclinic (P2₁/c), (-111)", "r²SCAN+rVV10": 3.95, "one-shot HSE06": 5.08}, {"member": "monoclinic (P2₁/c), (111)", "r²SCAN+rVV10": 3.69, "one-shot HSE06": 4.81}, {"member": "polar orthorhombic (Pca2₁), (111)", "note": "Its faces have over 11 μC/cm² of uncancelled charge.", "r²SCAN+rVV10": 2.49, "one-shot HSE06": 3.65}, {"member": "tetragonal (P4₂/nmc), (101)", "note": "A film that we count as having left this phase is 0.14 J/m² lower in r²SCAN+rVV10. Any faces with which it leaves its phase are passed over, so its faces needn't be those that it has at other thicknesses. The bare film that its change counts from is only metastable, 0.09 J/m² over one that has left the phase, in r²SCAN+rVV10.", "r²SCAN+rVV10": 4.25, "one-shot HSE06": 5.41}], "agreement": {"margin": 0.05, "one-shot HSE06 against r²SCAN+rVV10": {"on_each_member's_sign": {"agree": 4, "disagree": 0}, "on_each_pair's_order": {"agree": 6, "disagree": 0}, "mean_difference": 1.14, "mean_absolute_difference_as_percent_of_the_mean_size": 31.8, "mean_absolute_difference_in_changes_between_members_as_percent_of_their_mean_size": 2.7}}}, {"quantity": "the crystal's ionisation energy through the film's faces, as their mean, in eV", "methods_and_checks": ["Single points, in VASP unless another code is named, on r²SCAN+rVV10 structures that the learned potential PET-MAD searched, at 0 K with static nuclei. One-shot HSE06 is HSE06's energy and levels on r²SCAN+rVV10's orbitals, without self-consistency. The crystals' ionisation energies in HSE06, one-shot or self-consistent, against 9 from photoemission on oxides and GaN: 7% off on average (our mark is 10%), and 3 are too large in size; the changes between them are 71% off (mark 50%), and 24 of 27 go the right way. This missed our marks. A search with twice the effort, from another seed, found a lower form, by over 0.02 J/m², in 3 of 34 films with an ending or moved ions that keep their phase. The largest gain was 0.09 J/m², or 8% of their mean surface energy. The records give the forms so found, but a film with no such start may have missed as much. With hydrogen on the faces, the levels depend on which of several nearly tied arrangements is lowest. In 33 of our first 94 watered films with several forms, those within 0.1 eV of each other differed by over 0.5 eV in the vacuum's step, and by up to 1.9 eV, or 30% of an ionisation energy. One-shot gaps are wider than self-consistent ones by 10% in TiO2, 32% in CeO2, and within 5% of them in our other compounds that had both."], "members": [{"member": "monoclinic (P2₁/c), (-111)", "r²SCAN+rVV10": 8.71, "one-shot HSE06": 9.44}, {"member": "monoclinic (P2₁/c), (111)", "r²SCAN+rVV10": 9.06, "one-shot HSE06": 9.79}, {"member": "polar orthorhombic (Pca2₁), (111)", "note": "Its faces have over 11 μC/cm² of uncancelled charge."}, {"member": "tetragonal (P4₂/nmc), (101)", "note": "A film that we count as having left this phase is 0.14 J/m² lower in r²SCAN+rVV10. Any faces with which it leaves its phase are passed over, so its faces needn't be those that it has at other thicknesses. The bare film that its change counts from is only metastable, 0.09 J/m² over one that has left the phase, in r²SCAN+rVV10.", "r²SCAN+rVV10": 8.93, "one-shot HSE06": 9.64}], "agreement": {"margin": 0.05, "one-shot HSE06 against r²SCAN+rVV10": {"on_each_member's_sign": {"agree": 3, "disagree": 0}, "on_each_pair's_order": {"agree": 3, "disagree": 0}, "mean_difference": 0.723, "mean_absolute_difference_as_percent_of_the_mean_size": 8.1, "mean_absolute_difference_in_changes_between_members_as_percent_of_their_mean_size": 5.7}}}, {"quantity": "the energy of the change from the bare film, against free HCl at 0 K, in eV for each (HCl taken up)", "methods_and_checks": ["Single points, in VASP unless another code is named, on r²SCAN+rVV10 structures that the learned potential PET-MAD searched, at 0 K with static nuclei. One-shot HSE06 is HSE06's energy and levels on r²SCAN+rVV10's orbitals, without self-consistency. It hasn't been checked against measurements. A search with twice the effort, from another seed, found a lower form, by over 0.02 J/m², in 3 of 34 films with an ending or moved ions that keep their phase. The largest gain was 0.09 J/m², or 8% of their mean surface energy. The records give the forms so found, but a film with no such start may have missed as much."], "members": [{"member": "monoclinic (P2₁/c), (-111)", "r²SCAN+rVV10": -1.532, "r²SCAN": -1.326, "PBEsol": -1.323, "LDA": -1.725, "one-shot HSE06": -1.183}, {"member": "monoclinic (P2₁/c), (111)", "r²SCAN+rVV10": -1.641, "r²SCAN": -1.438, "PBEsol": -1.397, "LDA": -1.813, "one-shot HSE06": -1.285}, {"member": "polar orthorhombic (Pca2₁), (111)", "note": "Its faces have over 11 μC/cm² of uncancelled charge.", "r²SCAN+rVV10": -1.582, "r²SCAN": -1.371, "PBEsol": -1.34, "LDA": -1.739, "one-shot HSE06": -1.213}, {"member": "tetragonal (P4₂/nmc), (101)", "note": "A film that we count as having left this phase is 0.14 J/m² lower in r²SCAN+rVV10. Any faces with which it leaves its phase are passed over, so its faces needn't be those that it has at other thicknesses. The bare film that its change counts from is only metastable, 0.09 J/m² over one that has left the phase, in r²SCAN+rVV10.", "r²SCAN+rVV10": -1.489, "r²SCAN": -1.317, "PBEsol": -1.286, "LDA": -1.642, "one-shot HSE06": -1.199}], "agreement": {"margin": 0.03, "all methods": {"on_each_member's_sign": {"agree": 4, "disagree": 0}, "on_each_pair's_order": {"agree": 3, "disagree": 0, "too_close_to_tell": 3}}, "r²SCAN against r²SCAN+rVV10": {"on_each_member's_sign": {"agree": 4, "disagree": 0}, "on_each_pair's_order": {"agree": 5, "disagree": 0, "too_close_to_tell": 1}, "mean_difference": 0.198, "mean_absolute_difference_as_percent_of_the_mean_size": 12.7, "mean_absolute_difference_in_changes_between_members_as_percent_of_their_mean_size": 23.7}, "PBEsol against r²SCAN+rVV10": {"on_each_member's_sign": {"agree": 4, "disagree": 0}, "on_each_pair's_order": {"agree": 5, "disagree": 0, "too_close_to_tell": 1}, "mean_difference": 0.225, "mean_absolute_difference_as_percent_of_the_mean_size": 14.4, "mean_absolute_difference_in_changes_between_members_as_percent_of_their_mean_size": 30.8}, "LDA against r²SCAN+rVV10": {"on_each_member's_sign": {"agree": 4, "disagree": 0}, "on_each_pair's_order": {"agree": 5, "disagree": 0, "too_close_to_tell": 1}, "mean_difference": -0.169, "mean_absolute_difference_as_percent_of_the_mean_size": 10.8, "mean_absolute_difference_in_changes_between_members_as_percent_of_their_mean_size": 26.7}, "one-shot HSE06 against r²SCAN+rVV10": {"on_each_member's_sign": {"agree": 4, "disagree": 0}, "on_each_pair's_order": {"agree": 3, "disagree": 0, "too_close_to_tell": 3}, "mean_difference": 0.341, "mean_absolute_difference_as_percent_of_the_mean_size": 21.8, "mean_absolute_difference_in_changes_between_members_as_percent_of_their_mean_size": 48.2}}}, {"quantity": "the mean surface stress, in N/m", "methods_and_checks": ["Single points, in VASP unless another code is named, on r²SCAN+rVV10 structures that the learned potential PET-MAD searched, at 0 K with static nuclei. One-shot HSE06 is HSE06's energy and levels on r²SCAN+rVV10's orbitals, without self-consistency. It hasn't been checked against measurements. A search with twice the effort, from another seed, found a lower form, by over 0.02 J/m², in 3 of 34 films with an ending or moved ions that keep their phase. The largest gain was 0.09 J/m², or 8% of their mean surface energy. The records give the forms so found, but a film with no such start may have missed as much."], "members": [{"member": "monoclinic (P2₁/c), (-111)", "r²SCAN+rVV10": -2.92}, {"member": "monoclinic (P2₁/c), (111)", "r²SCAN+rVV10": -1.53}, {"member": "polar orthorhombic (Pca2₁), (111)", "note": "Its faces have over 11 μC/cm² of uncancelled charge."}, {"member": "tetragonal (P4₂/nmc), (101)", "note": "A film that we count as having left this phase is 0.14 J/m² lower in r²SCAN+rVV10. Any faces with which it leaves its phase are passed over, so its faces needn't be those that it has at other thicknesses. The bare film that its change counts from is only metastable, 0.09 J/m² over one that has left the phase, in r²SCAN+rVV10.", "r²SCAN+rVV10": -2.05}]}]}